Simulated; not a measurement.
{"formula": "NiCu", "space_group": "P-3m1", "property": "magnetic moments under pressure", "method": {"name": "r²SCAN, from cells of slightly less and more volume with the shape and atoms relaxed, at 0 K", "program": "dft", "known_error": "In our tests of r²SCAN on three strongly magnetic metals, the net moment's fall with pressure was within 12% of the measured one in two of them, but three times too small in YFe₂, and in 29 crystals whose d ln m/d ln V was 1 or more, another meta-GGA found no magnetic order in half, and typically differed by a factor of two in the rest."}, "notes": ["The remaining notes are on the crystal's structure and ground state.", "r²SCAN can give a metal moments that are too large, or that the real one lacks, and can choose the wrong order."], "caution": "The crystal's structure or ground state is in some doubt; see the notes after the results.", "values": {"log_moment_slope_with_log_volume": 1.04, "hydrostatic_bulk_modulus_GPa": 186}, "structure": {"cell": {"a": 2.486, "c": 8.201}, "sites": [["Ni", "2d", "1/3", "2/3", 0.1196], ["Cu", "2d", "1/3", "2/3", 0.6277]], "relaxed_in": "r²SCAN", "starting_structure": "a calculated one from the Alexandria database"}, "ground_state": {"method": "r²SCAN", "program": "dft", "energy_above_hull_meV_per_atom": 44, "magnetic_order": "antiferromagnetic", "kind_of_order_is_decided_in_this_method": false}, "notes_on_the_results": {"notes": ["With 2% less and more volume (steps of 0.02 in ln V), and the shape and atoms relaxed, in the same magnetic order, the pressure changes by +3.91 and −3.53 GPa, which is a bulk modulus of 186 GPa. Each 1% of volume changes a by 0.33% and c by 0.34%.", "The integral of the spin density's size, which is 0.41 μB per atom, changes by −2.13% when squeezed and by +2.03% when stretched, so d ln m/d ln V is 1.04.", "The remaining notes are on the crystal's structure and ground state.", "Another structure of this formula, one from the Materials Project in space group R-3m, lies 5 meV per atom below the crystal.", "The magnetic order is undecided, since the lowest states are too close to rank with confidence."]}, "run_times": {"this_property": ["r²SCAN relaxation in a fixed cell, 5 runs (8 atoms, 1,089 k-points, spin-polarised): from 11 s (1 step) to 23 s (4 steps) on 16 vCPUs (AMD EPYC), summing to 84 s."]}}